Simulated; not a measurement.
{"formula": "BaMg2IrAl", "space_group": "P4/mmm", "property": "magnetic ground state among collinear orders", "method": {"name": "r²SCAN", "program": "dft", "known_error": "On metals with no moment on V to Ni or in an f shell in our tests, it told rightly whether a magnet has a net moment or is an antiferromagnet in 4 of 7, gave moments to 7 of 18 that have no magnetic order, and made weak magnets' moments several times too large. Its competing phases and elements may have used any of our builds. Put on one zero, their energies agreed within 0.13 meV per atom in nine of ten, but about one magnetic run in fifty ended in another state."}, "notes": ["The moments are spins alone, and a site's is that within a sphere whose radius is about 0.4 of its atom's shortest bond.", "The values leave out spin–orbit coupling."], "caution": "Some of these results are doubtful; see the notes after them.", "values": {"magnetic_order": "antiferromagnetic", "kind_of_order_is_decided_in_this_method": false, "net_moment_μB_per_formula_unit": 0.0, "site_moments_μB": {"Ba": [0.05, -0.05]}, "list_of_orders": [{"order": "parallel spins", "energy_meV_per_magnetic_atom": 0}, {"order": "spins opposed in all of the Ba–Ba pairs at 5.11 Å", "energy_meV_per_magnetic_atom": 0.8}, {"order": "the ground state's order (spins opposed in half of the Ba–Ba pairs at 5.11 Å)", "energy_meV_per_magnetic_atom": 8.6}]}, "structure": {"cell": {"a": 5.111, "c": 4.835}, "sites": [["Ba", "1a", 0, 0, 0], ["Mg", "2e", 0, 0.5, 0.5], ["Ir", "1d", 0.5, 0.5, 0.5], ["Al", "1c", 0.5, 0.5, 0]], "relaxed_in": "r²SCAN", "starting_structure": "a calculated one from the Alexandria database"}, "ground_state": {"method": "r²SCAN", "program": "dft", "energy_above_hull_meV_per_atom": null}, "notes_on_the_results": {"notes": ["By their coarse meshes of k-points, the list's energies can be several meV off.", "The magnetic order is undecided, since the lowest states are too close to rank with confidence. The values are for one of them. Spins are parallel out to 4.83 Å, and opposed in half of the Ba–Ba pairs at 5.11 Å and in half at 7.04 Å. Each spin is spread over several atoms or lies between them. The spin density's absolute value adds up to 0.28 μB per formula unit, and the moments within atomic spheres, without their signs, to 0.05. The state that counts as parallel spins has a net moment of 0.22 μB per formula unit, though part of that state's own spin density is opposed, so that its absolute value adds up to 0.31. DFT often gives a metal weak moments that the real one lacks, so this one's may not be real.", "This is the lowest state found from eight collinear starts. The list's distances and energies, per Ba, are from rougher runs with fewer k-points, on the structure relaxed from parallel spins. With the full k-points, and relaxed only where that promised a gain, this state lies 3.3 meV per Ba below parallel spins. Relaxing this order promised next to no gain, so its structure is the one to which the parallel start relaxed. Most of the moment lies outside the spheres of the atoms that count as magnetic, so these energies aren't couplings between those atoms' spins. The list leaves out the starts that lost their opposed spins, or that were compared only on other k-points."]}}